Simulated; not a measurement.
{"material": "amorphous Zr₀.₇Ta₀.₃O₂.₁₅ on 4H-SiC", "family": "amorphous insulators on GaN and silicon carbide", "design": {"channel": "4H-SiC", "host": "Zr", "guest": "Ta", "share": 0.3, "nitrogen": 0}, "what": "one periodic stack of amorphous Zr₀.₇Ta₀.₃O₂.₁₅ and 4H-SiC(0001), with two interfaces", "formula": "Ta8Zr19C120H24O70Si120", "method": "Quenched from the melt with the learned potential PET-MAD, and partly relaxed in r²SCAN with the channel's inner planes held. The barriers use this stack's line-up, HSE06 edges for the channel, and dielectric-dependent PBE0 edges for the vibrating glass. The channel is two mirrored halves, whose backs are capped with hydrogen and face each other across a gap.", "check_against_measurements": {"summary": "Barriers for holes were compared with 18 photoemission values from three groups, mostly of simple oxides on GaN. A change of insulator within one group's values was 0.63 eV off, against 1.03 eV for predicting no change, but among the metal oxides alone it was hardly better than predicting no change. Barriers for electrons failed the same check (1.6 eV off, no better than no change), and oxynitrides, the interface's own dipole and the other properties are unchecked.", "properties": {"barrier for holes": {"bar": "missed, with an error in a change of 0.63 eV, where 0.5 was allowed and predicting no change gives 1.03", "least_change_taken_as_resolved": "0.65 eV"}}, "failed": {"barrier for electrons": "an error in a change of 1.63 eV, against a bar of 0.50 and 1.60 for predicting no change"}}, "known_limit": "Against 12 measured cases on GaN and SiC, ten of this method's conduction edges were within about 0.8 eV, as often high as low. MgO's was about 3 eV too low, and that of an oxide of Al and Ti 1.5 eV too high. So a change in the barrier for electrons between insulators was no better than predicting none.", "caveats": ["By our own rule, a cell is partly crystallised if its cations' strongest Bragg peak is over half a perfect crystal's. Glassy ones have 0.15 to 0.4 of it, and some lie between.", "The hybrid's gaps of these glasses can miss those of real films by about 2 eV either way. Silica's is 9.9 eV against a measured 8.9 (Afanas'ev and Stesmans, 2000), and MgO's barriers on GaN are 2.3 eV for holes and 0.1 for electrons, against a measured 1.2 and 2.8 (Supardan and colleagues, 2019)."], "quench_ps": 13.8, "partly_crystallised": false, "strongest_bragg_peak_of_the_cations": 0.306, "barriers_ev": {"electrons": 0.802, "holes": 1.68}, "r2scan_gap_at_one_k_point_ev": 2.864, "largest_force_left_ev_angstrom": 0.092, "structure_from_learned_potential": {"lattice_angstrom": [[9.228, 5.328, 0.0], [-9.228, 5.328, 0.0], [0.0, 0.0, 43.053]], "sites_fractional": [["Si", 0.0006, 0.5004, 0.6363], ["Si", 0.1666, 0.8354, 0.6363], ["Si", 0.0028, 0.9998, 0.6364], ["Si", 0.1677, 0.3329, 0.6345], ["Si", 0.3364, 0.6694, 0.6362], ["Si", 0.3403, 0.171, 0.6387], ["Si", 0.5018, 0.502, 0.636], ["Si", 0.6685, 0.8321, 0.6354], ["Si", 0.4987, 0.9975, 0.6386], ["Si", 0.6701, 0.3368, 0.6368], ["Si", 0.8328, 0.6659, 0.635], ["Si", 0.8392, 0.1675, 0.6365], ["C", 0.1685, 0.6688, 0.6225], ["C", 0.335, 0.002, 0.6229], ["C", 0.1702, 0.1661, 0.6223], ["C", 0.3345, 0.5013, 0.6217], ["C", 0.5024, 0.8348, 0.622], ["C", 0.5026, 0.3354, 0.6221], ["C", 0.6671, 0.666, 0.6207], ["C", 0.8361, 0.9998, 0.6219], ["C", 0.6683, 0.1661, 0.624], ["C", 0.8353, 0.5009, 0.6212], ["C", 0.0003, 0.8336, 0.6217], ["C", 0.0018, 0.3348, 0.6211], ["Si", 0.167, 0.6672, 0.5783], ["Si", 0.3338, 0.0007, 0.5787], ["Si", 0.1676, 0.1662, 0.5782], ["Si", 0.3337, 0.5004, 0.5779], ["Si", 0.5003, 0.8338, 0.5782], ["Si", 0.5003, 0.3335, 0.5783], ["Si", 0.6665, 0.6662, 0.5775], ["Si", 0.8338, 1.0, 0.578], ["Si", 0.6666, 0.1662, 0.5789], ["Si", 0.8334, 0.4999, 0.5778], ["Si", 0.0001, 0.8336, 0.5778], ["Si", 1.0, 0.3336, 0.5777], ["C", 0.1667, 0.5, 0.5635], ["C", 0.3333, 0.8333, 0.5635], ["C", 0.1667, 1.0, 0.5635], ["C", 0.3333, 0.3333, 0.5635], ["C", 0.5, 0.6667, 0.5635], ["C", 0.5, 0.1667, 0.5635], ["C", 0.6667, 0.5, 0.5635], ["C", 0.8333, 0.8333, 0.5635], ["C", 0.6667, 1.0, 0.5635], ["C", 0.8333, 0.3333, 0.5635], ["C", 0.0, 0.6667, 0.5635], ["C", 0.0, 0.1667, 0.5635], ["Si", 0.1667, 0.5, 0.5196], ["Si", 0.3333, 0.8333, 0.5196], ["Si", 0.1667, 1.0, 0.5196], ["Si", 0.3333, 0.3333, 0.5196], ["Si", 0.5, 0.6667, 0.5196], ["Si", 0.5, 0.1667, 0.5196], ["Si", 0.6667, 0.5, 0.5196], ["Si", 0.8333, 0.8333, 0.5196], ["Si", 0.6667, 1.0, 0.5196], ["Si", 0.8333, 0.3333, 0.5196], ["Si", 0.0, 0.6667, 0.5196], ["Si", 0.0, 0.1667, 0.5196], ["C", 0.1667, 0.6667, 0.5049], ["C", 0.3333, 0.0, 0.5049], ["C", 0.1667, 0.1667, 0.5049], ["C", 0.3333, 0.5, 0.5049], ["C", 0.5, 0.8333, 0.5049], ["C", 0.5, 0.3333, 0.5049], ["C", 0.6667, 0.6667, 0.5049], ["C", 0.8333, 0.0, 0.5049], ["C", 0.6667, 0.1667, 0.5049], ["C", 0.8333, 0.5, 0.5049], ["C", 0.0, 0.8333, 0.5049], ["C", 0.0, 0.3333, 0.5049], ["Si", 0.1667, 0.6667, 0.4611], ["Si", 0.3333, 0.0, 0.4611], ["Si", 0.1667, 0.1667, 0.4611], ["Si", 0.3333, 0.5, 0.4611], ["Si", 0.5, 0.8333, 0.4611], ["Si", 0.5, 0.3333, 0.4611], ["Si", 0.6667, 0.6667, 0.4611], ["Si", 0.8333, 0.0, 0.4611], ["Si", 0.6667, 0.1667, 0.4611], ["Si", 0.8333, 0.5, 0.4611], ["Si", 0.0, 0.8333, 0.4611], ["Si", 0.0, 0.3333, 0.4611], ["C", 1.0, 0.5, 0.4466], ["C", 0.1667, 0.8333, 0.4466], ["C", 0.0, 0.0, 0.4466], ["C", 0.1667, 0.3333, 0.4466], ["C", 0.3333, 0.6667, 0.4466], ["C", 0.3333, 0.1667, 0.4466], ["C", 0.5, 0.5, 0.4466], ["C", 0.6667, 0.8333, 0.4466], ["C", 0.5, 1.0, 0.4466], ["C", 0.6667, 0.3333, 0.4466], ["C", 0.8333, 0.6667, 0.4466], ["C", 0.8333, 0.1667, 0.4466], ["Si", 1.0, 0.5, 0.4026], ["Si", 0.1667, 0.8333, 0.4026], ["Si", 0.0, 0.0, 0.4026], ["Si", 0.1667, 0.3333, 0.4026], ["Si", 0.3333, 0.6667, 0.4026], ["Si", 0.3333, 0.1667, 0.4026], ["Si", 0.5, 0.5, 0.4026], ["Si", 0.6667, 0.8333, 0.4026], ["Si", 0.5, 1.0, 0.4026], ["Si", 0.6667, 0.3333, 0.4026], ["Si", 0.8333, 0.6667, 0.4026], ["Si", 0.8333, 0.1667, 0.4026], ["C", 0.1667, 0.6667, 0.3879], ["C", 0.3333, 0.0, 0.3879], ["C", 0.1667, 0.1667, 0.3879], ["C", 0.3333, 0.5, 0.3879], ["C", 0.5, 0.8333, 0.3879], ["C", 0.5, 0.3333, 0.3879], ["C", 0.6667, 0.6667, 0.3879], ["C", 0.8333, 0.0, 0.3879], ["C", 0.6667, 0.1667, 0.3879], ["C", 0.8333, 0.5, 0.3879], ["C", 0.0, 0.8333, 0.3879], ["C", 0.0, 0.3333, 0.3879], ["H", 0.1667, 0.6667, 0.3631], ["H", 0.3333, 0.0, 0.3631], ["H", 0.1667, 0.1667, 0.3631], ["H", 0.3333, 0.5, 0.3631], ["H", 0.5, 0.8333, 0.3631], ["H", 0.5, 0.3333, 0.3631], ["H", 0.6667, 0.6667, 0.3631], ["H", 0.8333, 0.0, 0.3631], ["H", 0.6667, 0.1667, 0.3631], ["H", 0.8333, 0.5, 0.3631], ["H", 0.0, 0.8333, 0.3631], ["H", 0.0, 0.3333, 0.3631], ["Si", 0.9997, 0.5057, 0.0008], ["Si", 0.1643, 0.8352, 0.0012], ["Si", 0.9997, 0.0012, 0.9999], ["Si", 0.1618, 0.3331, 0.0001], ["Si", 0.3317, 0.6701, 0.9984], ["Si", 0.3301, 0.1713, 0.9985], ["Si", 0.4975, 0.5027, 0.0008], ["Si", 0.6641, 0.8315, 0.9988], ["Si", 0.5001, 0.999, 0.9992], ["Si", 0.6618, 0.3361, 0.9998], ["Si", 0.8321, 0.6702, 0.0009], ["Si", 0.8316, 0.1707, 0.0006], ["C", 0.1665, 0.6692, 0.0148], ["C", 0.334, 0.0037, 0.013], ["C", 0.1646, 0.1684, 0.0147], ["C", 0.3289, 0.5017, 0.0137], ["C", 0.499, 0.8335, 0.014], ["C", 0.4967, 0.3346, 0.0147], ["C", 0.665, 0.6685, 0.0152], ["C", 0.8311, 0.0016, 0.0133], ["C", 0.664, 0.1686, 0.0141], ["C", 0.8309, 0.501, 0.0142], ["C", 0.9992, 0.836, 0.0155], ["C", 0.9977, 0.3367, 0.0147], ["Si", 0.1669, 0.667, 0.0586], ["Si", 0.3337, 0.001, 0.0579], ["Si", 0.1666, 0.167, 0.0584], ["Si", 0.3324, 0.5005, 0.0581], ["Si", 0.4998, 0.8331, 0.0581], ["Si", 0.4993, 0.3333, 0.0584], ["Si", 0.6664, 0.6673, 0.0586], ["Si", 0.8327, 0.0, 0.058], ["Si", 0.6659, 0.1668, 0.0583], ["Si", 0.8327, 0.5, 0.0584], ["Si", 0.9999, 0.834, 0.0588], ["Si", 0.9997, 0.3339, 0.0586], ["C", 0.1667, 0.5, 0.073], ["C", 0.3333, 0.8333, 0.073], ["C", 0.1667, 1.0, 0.073], ["C", 0.3333, 0.3333, 0.073], ["C", 0.5, 0.6667, 0.073], ["C", 0.5, 0.1667, 0.073], ["C", 0.6667, 0.5, 0.073], ["C", 0.8333, 0.8333, 0.073], ["C", 0.6667, 1.0, 0.073], ["C", 0.8333, 0.3333, 0.073], ["C", 0.0, 0.6667, 0.073], ["C", 0.0, 0.1667, 0.073], ["Si", 0.1667, 0.5, 0.117], ["Si", 0.3333, 0.8333, 0.117], ["Si", 0.1667, 1.0, 0.117], ["Si", 0.3333, 0.3333, 0.117], ["Si", 0.5, 0.6667, 0.117], ["Si", 0.5, 0.1667, 0.117], ["Si", 0.6667, 0.5, 0.117], ["Si", 0.8333, 0.8333, 0.117], ["Si", 0.6667, 1.0, 0.117], ["Si", 0.8333, 0.3333, 0.117], ["Si", 0.0, 0.6667, 0.117], ["Si", 0.0, 0.1667, 0.117], ["C", 0.1667, 0.6667, 0.1316], ["C", 0.3333, 0.0, 0.1316], ["C", 0.1667, 0.1667, 0.1316], ["C", 0.3333, 0.5, 0.1316], ["C", 0.5, 0.8333, 0.1316], ["C", 0.5, 0.3333, 0.1316], ["C", 0.6667, 0.6667, 0.1316], ["C", 0.8333, 0.0, 0.1316], ["C", 0.6667, 0.1667, 0.1316], ["C", 0.8333, 0.5, 0.1316], ["C", 0.0, 0.8333, 0.1316], ["C", 0.0, 0.3333, 0.1316], ["Si", 0.1667, 0.6667, 0.1755], ["Si", 0.3333, 0.0, 0.1755], ["Si", 0.1667, 0.1667, 0.1755], ["Si", 0.3333, 0.5, 0.1755], ["Si", 0.5, 0.8333, 0.1755], ["Si", 0.5, 0.3333, 0.1755], ["Si", 0.6667, 0.6667, 0.1755], ["Si", 0.8333, 0.0, 0.1755], ["Si", 0.6667, 0.1667, 0.1755], ["Si", 0.8333, 0.5, 0.1755], ["Si", 0.0, 0.8333, 0.1755], ["Si", 0.0, 0.3333, 0.1755], ["C", 1.0, 0.5, 0.1899], ["C", 0.1667, 0.8333, 0.1899], ["C", 0.0, 0.0, 0.1899], ["C", 0.1667, 0.3333, 0.1899], ["C", 0.3333, 0.6667, 0.1899], ["C", 0.3333, 0.1667, 0.1899], ["C", 0.5, 0.5, 0.1899], ["C", 0.6667, 0.8333, 0.1899], ["C", 0.5, 1.0, 0.1899], ["C", 0.6667, 0.3333, 0.1899], ["C", 0.8333, 0.6667, 0.1899], ["C", 0.8333, 0.1667, 0.1899], ["Si", 1.0, 0.5, 0.2339], ["Si", 0.1667, 0.8333, 0.2339], ["Si", 0.0, 0.0, 0.2339], ["Si", 0.1667, 0.3333, 0.2339], ["Si", 0.3333, 0.6667, 0.2339], ["Si", 0.3333, 0.1667, 0.2339], ["Si", 0.5, 0.5, 0.2339], ["Si", 0.6667, 0.8333, 0.2339], ["Si", 0.5, 1.0, 0.2339], ["Si", 0.6667, 0.3333, 0.2339], ["Si", 0.8333, 0.6667, 0.2339], ["Si", 0.8333, 0.1667, 0.2339], ["C", 0.1667, 0.6667, 0.2486], ["C", 0.3333, 0.0, 0.2486], ["C", 0.1667, 0.1667, 0.2486], ["C", 0.3333, 0.5, 0.2486], ["C", 0.5, 0.8333, 0.2486], ["C", 0.5, 0.3333, 0.2486], ["C", 0.6667, 0.6667, 0.2486], ["C", 0.8333, 0.0, 0.2486], ["C", 0.6667, 0.1667, 0.2486], ["C", 0.8333, 0.5, 0.2486], ["C", 0.0, 0.8333, 0.2486], ["C", 0.0, 0.3333, 0.2486], ["H", 0.1667, 0.6667, 0.2734], ["H", 0.3333, 0.0, 0.2734], ["H", 0.1667, 0.1667, 0.2734], ["H", 0.3333, 0.5, 0.2734], ["H", 0.5, 0.8333, 0.2734], ["H", 0.5, 0.3333, 0.2734], ["H", 0.6667, 0.6667, 0.2734], ["H", 0.8333, 0.0, 0.2734], ["H", 0.6667, 0.1667, 0.2734], ["H", 0.8333, 0.5, 0.2734], ["H", 0.0, 0.8333, 0.2734], ["H", 0.0, 0.3333, 0.2734], ["Zr", 0.4909, 0.8092, 0.9263], ["O", 0.2346, 0.9108, 0.7316], ["O", 0.5103, 0.9037, 0.7427], ["O", 0.6799, 0.5855, 0.9094], ["Zr", 0.2485, 0.4587, 0.887], ["O", 0.4967, 0.504, 0.9635], ["Zr", 0.5308, 0.4087, 0.9279], ["O", 0.4275, 0.1927, 0.7503], ["O", 0.6479, 0.3315, 0.9612], ["Zr", 0.4916, 0.5675, 0.7726], ["O", 0.0649, 0.264, 0.9064], ["O", 0.8456, 0.8341, 0.7247], ["O", 0.1375, 0.6873, 0.7904], ["O", 0.7389, 0.0483, 0.7837], ["O", 0.1149, 0.5273, 0.9099], ["O", 0.9986, 0.8692, 0.7826], ["O", 0.4166, 0.9751, 0.7939], ["Zr", 0.4916, 0.2206, 0.8003], ["O", 0.1292, 0.3248, 0.7279], ["Zr", 0.1514, 0.5296, 0.7721], ["O", 0.5647, 0.8869, 0.8332], ["O", 0.9608, 0.978, 0.9053], ["O", 0.7033, 0.2709, 0.7284], ["O", 0.9775, 0.3433, 0.7937], ["Ta", 0.0355, 0.241, 0.8261], ["O", 0.2507, 0.6207, 0.7296], ["O", 0.8656, 0.1596, 0.8485], ["O", 0.6781, 0.5136, 0.7218], ["Zr", 0.8111, 0.7845, 0.9277], ["O", 0.0039, 0.9998, 0.962], ["O", 0.5019, 0.5137, 0.6744], ["O", 0.4812, 0.1641, 0.8446], ["O", 0.5139, 0.2182, 0.9078], ["O", 0.9968, 0.744, 0.9065], ["O", 0.2668, 0.1169, 0.7966], ["O", 0.34, 0.6704, 0.6744], ["Zr", 0.2383, 0.225, 0.7617], ["Ta", 0.9897, 0.3478, 0.9342], ["O", 0.4796, 0.977, 0.6761], ["Zr", 0.7237, 0.9521, 0.8628], ["O", 0.0097, 0.5145, 0.9616], ["Zr", 0.1528, 0.1441, 0.9291], ["Zr", 0.1853, 0.889, 0.7984], ["O", 0.3923, 0.6834, 0.787], ["O", 0.831, 0.304, 0.9095], ["O", 0.4062, 0.6502, 0.8953], ["O", 0.6606, 0.8222, 0.9604], ["O", 0.8455, 0.8757, 0.847], ["Zr", 0.5122, 0.2957, 0.7116], ["Ta", 0.81, 0.245, 0.7626], ["O", 0.156, 0.8391, 0.6745], ["Zr", 0.8559, 0.4781, 0.7084], ["O", 0.3334, 0.6846, 0.9603], ["Zr", 0.0438, 0.9458, 0.8655], ["Ta", 0.5333, 0.8875, 0.7887], ["Zr", 0.6444, 0.1711, 0.9311], ["O", 0.8715, 0.1685, 0.6738], ["Ta", 0.0048, 0.1624, 0.7033], ["O", 0.6734, 0.8167, 0.6731], ["O", 0.3203, 0.1825, 0.9606], ["O", 0.6773, 0.8434, 0.9036], ["O", 0.2682, 0.4174, 0.7804], ["O", 0.8333, 0.1931, 0.9619], ["O", 0.2263, 0.0531, 0.8978], ["O", 0.0127, 0.0034, 0.6753], ["O", 0.6656, 0.7776, 0.7806], ["O", 0.5205, 0.6544, 0.7258], ["Zr", 0.3648, 0.8383, 0.7114], ["O", 0.9905, 0.4949, 0.6739], ["O", 0.6767, 0.3504, 0.6745], ["O", 0.6959, 0.2739, 0.7899], ["O", 0.2977, 0.8276, 0.9084], ["O", 0.8632, 0.1098, 0.734], ["O", 0.5675, 0.0063, 0.8976], ["O", 0.9779, 0.6849, 0.7243], ["O", 0.5169, 0.9966, 0.9607], ["Zr", 0.8685, 0.942, 0.7687], ["O", 0.115, 0.1402, 0.8476], ["O", 0.1562, 0.8247, 0.9633], ["O", 0.1669, 0.3285, 0.6728], ["O", 0.9591, 0.4332, 0.7432], ["O", 0.1956, 0.9013, 0.8457], ["O", 0.8362, 0.6791, 0.9637], ["O", 0.8261, 0.6665, 0.6731], ["O", 0.1363, 0.3188, 0.9619], ["Ta", 0.1231, 0.7078, 0.9281], ["O", 0.3612, 0.1861, 0.6765], ["O", 0.0931, 0.0641, 0.7298], ["Zr", 0.3896, 0.0345, 0.8788], ["Zr", 0.3099, 0.4956, 0.7044], ["O", 0.0314, 0.1379, 0.7877], ["O", 0.3908, 0.3873, 0.7304], ["O", 0.1759, 0.4228, 0.8435], ["Ta", 0.0646, 0.8711, 0.7106], ["Ta", 0.6847, 0.686, 0.7025], ["O", 0.5196, 0.4224, 0.7946], ["O", 0.337, 0.3494, 0.907]]}, "structure_after_r2scan": {"lattice_angstrom": [[9.228, 5.328, 0.0], [-9.228, 5.328, 0.0], [0.0, 0.0, 43.053]], "sites_fractional": [["Si", 0.0005, 0.4986, 0.6364], ["Si", 0.1667, 0.8334, 0.6362], ["Si", 0.0026, 0.9983, 0.6361], ["Si", 0.1673, 0.331, 0.6345], ["Si", 0.3361, 0.6672, 0.6363], ["Si", 0.3397, 0.1692, 0.6387], ["Si", 0.5018, 0.5, 0.6359], ["Si", 0.6684, 0.8304, 0.6357], ["Si", 0.4982, 0.9954, 0.6388], ["Si", 0.6698, 0.3348, 0.6368], ["Si", 0.8336, 0.6647, 0.6351], ["Si", 0.8393, 0.166, 0.6367], ["C", 0.1685, 0.667, 0.6225], ["C", 0.3348, 0.0005, 0.623], ["C", 0.17, 0.1649, 0.6223], ["C", 0.3344, 0.4995, 0.6218], ["C", 0.5024, 0.8331, 0.6222], ["C", 0.5026, 0.3338, 0.6222], ["C", 0.6674, 0.6648, 0.6209], ["C", 0.8355, 0.9983, 0.6221], ["C", 0.6682, 0.1644, 0.6243], ["C", 0.8352, 0.4994, 0.6213], ["C", 0.0007, 0.8323, 0.6217], ["C", 0.0017, 0.3333, 0.6213], ["Si", 0.1669, 0.6668, 0.5783], ["Si", 0.3337, 0.0004, 0.5787], ["Si", 0.1676, 0.166, 0.5782], ["Si", 0.3336, 0.5001, 0.5779], ["Si", 0.5003, 0.8336, 0.5783], ["Si", 0.5003, 0.3333, 0.5783], ["Si", 0.6665, 0.6659, 0.5776], ["Si", 0.8336, 0.9997, 0.5781], ["Si", 0.6667, 0.1658, 0.579], ["Si", 0.8333, 0.4997, 0.5779], ["Si", 0.0001, 0.8333, 0.5779], ["Si", 0.9999, 0.3334, 0.5778], ["C", 0.1667, 0.5, 0.5635], ["C", 0.3333, 0.8333, 0.5635], ["C", 0.1667, 1.0, 0.5635], ["C", 0.3333, 0.3333, 0.5635], ["C", 0.5, 0.6667, 0.5635], ["C", 0.5, 0.1667, 0.5635], ["C", 0.6667, 0.5, 0.5635], ["C", 0.8333, 0.8333, 0.5635], ["C", 0.6667, 1.0, 0.5635], ["C", 0.8333, 0.3333, 0.5635], ["C", 0.0, 0.6667, 0.5635], ["C", 0.0, 0.1667, 0.5635], ["Si", 0.1667, 0.5, 0.5196], ["Si", 0.3333, 0.8333, 0.5196], ["Si", 0.1667, 1.0, 0.5196], ["Si", 0.3333, 0.3333, 0.5196], ["Si", 0.5, 0.6667, 0.5196], ["Si", 0.5, 0.1667, 0.5196], ["Si", 0.6667, 0.5, 0.5196], ["Si", 0.8333, 0.8333, 0.5196], ["Si", 0.6667, 1.0, 0.5196], ["Si", 0.8333, 0.3333, 0.5196], ["Si", 0.0, 0.6667, 0.5196], ["Si", 0.0, 0.1667, 0.5196], ["C", 0.1667, 0.6667, 0.5049], ["C", 0.3333, 0.0, 0.5049], ["C", 0.1667, 0.1667, 0.5049], ["C", 0.3333, 0.5, 0.5049], ["C", 0.5, 0.8333, 0.5049], ["C", 0.5, 0.3333, 0.5049], ["C", 0.6667, 0.6667, 0.5049], ["C", 0.8333, 0.0, 0.5049], ["C", 0.6667, 0.1667, 0.5049], ["C", 0.8333, 0.5, 0.5049], ["C", 0.0, 0.8333, 0.5049], ["C", 0.0, 0.3333, 0.5049], ["Si", 0.1667, 0.6667, 0.4611], ["Si", 0.3333, 0.0, 0.4611], ["Si", 0.1667, 0.1667, 0.4611], ["Si", 0.3333, 0.5, 0.4611], ["Si", 0.5, 0.8333, 0.4611], ["Si", 0.5, 0.3333, 0.4611], ["Si", 0.6667, 0.6667, 0.4611], ["Si", 0.8333, 0.0, 0.4611], ["Si", 0.6667, 0.1667, 0.4611], ["Si", 0.8333, 0.5, 0.4611], ["Si", 0.0, 0.8333, 0.4611], ["Si", 0.0, 0.3333, 0.4611], ["C", 1.0, 0.5, 0.4466], ["C", 0.1667, 0.8333, 0.4466], ["C", 0.0, 0.0, 0.4466], ["C", 0.1667, 0.3333, 0.4466], ["C", 0.3333, 0.6667, 0.4466], ["C", 0.3333, 0.1667, 0.4466], ["C", 0.5, 0.5, 0.4466], ["C", 0.6667, 0.8333, 0.4466], ["C", 0.5, 1.0, 0.4466], ["C", 0.6667, 0.3333, 0.4466], ["C", 0.8333, 0.6667, 0.4466], ["C", 0.8333, 0.1667, 0.4466], ["Si", 1.0, 0.5, 0.4026], ["Si", 0.1667, 0.8333, 0.4026], ["Si", 0.0, 0.0, 0.4026], ["Si", 0.1667, 0.3333, 0.4026], ["Si", 0.3333, 0.6667, 0.4026], ["Si", 0.3333, 0.1667, 0.4026], ["Si", 0.5, 0.5, 0.4026], ["Si", 0.6667, 0.8333, 0.4026], ["Si", 0.5, 1.0, 0.4026], ["Si", 0.6667, 0.3333, 0.4026], ["Si", 0.8333, 0.6667, 0.4026], ["Si", 0.8333, 0.1667, 0.4026], ["C", 0.1667, 0.6667, 0.3879], ["C", 0.3333, 0.0, 0.3879], ["C", 0.1667, 0.1667, 0.3879], ["C", 0.3333, 0.5, 0.3879], ["C", 0.5, 0.8333, 0.3879], ["C", 0.5, 0.3333, 0.3879], ["C", 0.6667, 0.6667, 0.3879], ["C", 0.8333, 0.0, 0.3879], ["C", 0.6667, 0.1667, 0.3879], ["C", 0.8333, 0.5, 0.3879], ["C", 0.0, 0.8333, 0.3879], ["C", 0.0, 0.3333, 0.3879], ["H", 0.1667, 0.6667, 0.3631], ["H", 0.3333, 0.0, 0.3631], ["H", 0.1667, 0.1667, 0.3631], ["H", 0.3333, 0.5, 0.3631], ["H", 0.5, 0.8333, 0.3631], ["H", 0.5, 0.3333, 0.3631], ["H", 0.6667, 0.6667, 0.3631], ["H", 0.8333, 0.0, 0.3631], ["H", 0.6667, 0.1667, 0.3631], ["H", 0.8333, 0.5, 0.3631], ["H", 0.0, 0.8333, 0.3631], ["H", 0.0, 0.3333, 0.3631], ["Si", 0.9995, 0.5041, 0.001], ["Si", 0.1636, 0.8333, 0.0012], ["Si", 0.9995, 0.9999, 0.0001], ["Si", 0.1614, 0.3314, 0.0003], ["Si", 0.3314, 0.6686, 0.9988], ["Si", 0.3295, 0.1696, 0.9987], ["Si", 0.4974, 0.501, 0.0008], ["Si", 0.6638, 0.83, 0.9991], ["Si", 0.5, 0.9975, 0.9993], ["Si", 0.6613, 0.3342, 0.9998], ["Si", 0.8318, 0.6687, 0.0011], ["Si", 0.8314, 0.1695, 0.0008], ["C", 0.1661, 0.6679, 0.015], ["C", 0.3334, 0.002, 0.0129], ["C", 0.1643, 0.1671, 0.0148], ["C", 0.329, 0.5003, 0.0137], ["C", 0.4989, 0.8323, 0.0142], ["C", 0.4966, 0.3332, 0.0147], ["C", 0.6647, 0.6669, 0.0153], ["C", 0.831, 0.0005, 0.0133], ["C", 0.6638, 0.1673, 0.0142], ["C", 0.8307, 0.4996, 0.0141], ["C", 0.999, 0.8346, 0.0155], ["C", 0.9976, 0.3356, 0.0149], ["Si", 0.1668, 0.6667, 0.0586], ["Si", 0.3336, 0.0007, 0.0578], ["Si", 0.1665, 0.1667, 0.0584], ["Si", 0.3323, 0.5001, 0.058], ["Si", 0.4998, 0.8328, 0.0581], ["Si", 0.4992, 0.333, 0.0583], ["Si", 0.6662, 0.6669, 0.0586], ["Si", 0.8327, 0.9998, 0.0579], ["Si", 0.6658, 0.1666, 0.0583], ["Si", 0.8326, 0.4996, 0.0583], ["Si", 0.9999, 0.8338, 0.0588], ["Si", 0.9997, 0.3338, 0.0587], ["C", 0.1667, 0.5, 0.073], ["C", 0.3333, 0.8333, 0.073], ["C", 0.1667, 1.0, 0.073], ["C", 0.3333, 0.3333, 0.073], ["C", 0.5, 0.6667, 0.073], ["C", 0.5, 0.1667, 0.073], ["C", 0.6667, 0.5, 0.073], ["C", 0.8333, 0.8333, 0.073], ["C", 0.6667, 1.0, 0.073], ["C", 0.8333, 0.3333, 0.073], ["C", 0.0, 0.6667, 0.073], ["C", 0.0, 0.1667, 0.073], ["Si", 0.1667, 0.5, 0.117], ["Si", 0.3333, 0.8333, 0.117], ["Si", 0.1667, 1.0, 0.117], ["Si", 0.3333, 0.3333, 0.117], ["Si", 0.5, 0.6667, 0.117], ["Si", 0.5, 0.1667, 0.117], ["Si", 0.6667, 0.5, 0.117], ["Si", 0.8333, 0.8333, 0.117], ["Si", 0.6667, 1.0, 0.117], ["Si", 0.8333, 0.3333, 0.117], ["Si", 0.0, 0.6667, 0.117], ["Si", 0.0, 0.1667, 0.117], ["C", 0.1667, 0.6667, 0.1316], ["C", 0.3333, 0.0, 0.1316], ["C", 0.1667, 0.1667, 0.1316], ["C", 0.3333, 0.5, 0.1316], ["C", 0.5, 0.8333, 0.1316], ["C", 0.5, 0.3333, 0.1316], ["C", 0.6667, 0.6667, 0.1316], ["C", 0.8333, 0.0, 0.1316], ["C", 0.6667, 0.1667, 0.1316], ["C", 0.8333, 0.5, 0.1316], ["C", 0.0, 0.8333, 0.1316], ["C", 0.0, 0.3333, 0.1316], ["Si", 0.1667, 0.6667, 0.1755], ["Si", 0.3333, 0.0, 0.1755], ["Si", 0.1667, 0.1667, 0.1755], ["Si", 0.3333, 0.5, 0.1755], ["Si", 0.5, 0.8333, 0.1755], ["Si", 0.5, 0.3333, 0.1755], ["Si", 0.6667, 0.6667, 0.1755], ["Si", 0.8333, 0.0, 0.1755], ["Si", 0.6667, 0.1667, 0.1755], ["Si", 0.8333, 0.5, 0.1755], ["Si", 0.0, 0.8333, 0.1755], ["Si", 0.0, 0.3333, 0.1755], ["C", 1.0, 0.5, 0.1899], ["C", 0.1667, 0.8333, 0.1899], ["C", 0.0, 0.0, 0.1899], ["C", 0.1667, 0.3333, 0.1899], ["C", 0.3333, 0.6667, 0.1899], ["C", 0.3333, 0.1667, 0.1899], ["C", 0.5, 0.5, 0.1899], ["C", 0.6667, 0.8333, 0.1899], ["C", 0.5, 1.0, 0.1899], ["C", 0.6667, 0.3333, 0.1899], ["C", 0.8333, 0.6667, 0.1899], ["C", 0.8333, 0.1667, 0.1899], ["Si", 1.0, 0.5, 0.2339], ["Si", 0.1667, 0.8333, 0.2339], ["Si", 0.0, 0.0, 0.2339], ["Si", 0.1667, 0.3333, 0.2339], ["Si", 0.3333, 0.6667, 0.2339], ["Si", 0.3333, 0.1667, 0.2339], ["Si", 0.5, 0.5, 0.2339], ["Si", 0.6667, 0.8333, 0.2339], ["Si", 0.5, 1.0, 0.2339], ["Si", 0.6667, 0.3333, 0.2339], ["Si", 0.8333, 0.6667, 0.2339], ["Si", 0.8333, 0.1667, 0.2339], ["C", 0.1667, 0.6667, 0.2486], ["C", 0.3333, 0.0, 0.2486], ["C", 0.1667, 0.1667, 0.2486], ["C", 0.3333, 0.5, 0.2486], ["C", 0.5, 0.8333, 0.2486], ["C", 0.5, 0.3333, 0.2486], ["C", 0.6667, 0.6667, 0.2486], ["C", 0.8333, 0.0, 0.2486], ["C", 0.6667, 0.1667, 0.2486], ["C", 0.8333, 0.5, 0.2486], ["C", 0.0, 0.8333, 0.2486], ["C", 0.0, 0.3333, 0.2486], ["H", 0.1667, 0.6667, 0.2734], ["H", 0.3333, 0.0, 0.2734], ["H", 0.1667, 0.1667, 0.2734], ["H", 0.3333, 0.5, 0.2734], ["H", 0.5, 0.8333, 0.2734], ["H", 0.5, 0.3333, 0.2734], ["H", 0.6667, 0.6667, 0.2734], ["H", 0.8333, 0.0, 0.2734], ["H", 0.6667, 0.1667, 0.2734], ["H", 0.8333, 0.5, 0.2734], ["H", 0.0, 0.8333, 0.2734], ["H", 0.0, 0.3333, 0.2734], ["Zr", 0.4908, 0.8038, 0.9268], ["O", 0.2293, 0.8992, 0.7323], ["O", 0.504, 0.8919, 0.7425], ["O", 0.6783, 0.5803, 0.91], ["Zr", 0.2487, 0.4529, 0.8863], ["O", 0.4965, 0.5005, 0.9634], ["Zr", 0.5279, 0.4021, 0.9282], ["O", 0.4255, 0.1828, 0.7498], ["O", 0.6464, 0.327, 0.9613], ["Zr", 0.4898, 0.553, 0.7728], ["O", 0.0651, 0.2599, 0.9065], ["O", 0.8448, 0.8248, 0.7251], ["O", 0.1343, 0.6716, 0.791], ["O", 0.7359, 0.0342, 0.7829], ["O", 0.1179, 0.5238, 0.9102], ["O", 0.994, 0.8552, 0.7838], ["O", 0.4139, 0.9599, 0.7944], ["Zr", 0.4894, 0.2067, 0.8001], ["O", 0.1326, 0.3176, 0.7282], ["Zr", 0.149, 0.5166, 0.7718], ["O", 0.5636, 0.8744, 0.8329], ["O", 0.9608, 0.9721, 0.9051], ["O", 0.7008, 0.2633, 0.7281], ["O", 0.974, 0.3301, 0.7928], ["Ta", 0.0357, 0.2321, 0.8256], ["O", 0.2506, 0.6113, 0.7297], ["O", 0.8654, 0.1507, 0.8478], ["O", 0.6775, 0.5078, 0.7214], ["Zr", 0.8093, 0.7791, 0.9278], ["O", 0.0043, 0.9983, 0.9622], ["O", 0.5019, 0.5095, 0.6745], ["O", 0.4775, 0.1541, 0.8446], ["O", 0.5118, 0.2116, 0.9083], ["O", 0.9975, 0.7383, 0.9067], ["O", 0.264, 0.1018, 0.796], ["O", 0.3391, 0.665, 0.6746], ["Zr", 0.2365, 0.2136, 0.7617], ["Ta", 0.9909, 0.3448, 0.9342], ["O", 0.4777, 0.9741, 0.6764], ["Zr", 0.7225, 0.9441, 0.8625], ["O", 0.0104, 0.5118, 0.9618], ["Zr", 0.1518, 0.1385, 0.9291], ["Zr", 0.1825, 0.8743, 0.7982], ["O", 0.3905, 0.6694, 0.7868], ["O", 0.8312, 0.3006, 0.9097], ["O", 0.4053, 0.6423, 0.8965], ["O", 0.6594, 0.8188, 0.9607], ["O", 0.8435, 0.8663, 0.8473], ["Zr", 0.5112, 0.2896, 0.7114], ["Ta", 0.8079, 0.2334, 0.7617], ["O", 0.1559, 0.8334, 0.6747], ["Zr", 0.8542, 0.4706, 0.7082], ["O", 0.3322, 0.6825, 0.9608], ["Zr", 0.0432, 0.9385, 0.8653], ["Ta", 0.5311, 0.874, 0.7883], ["Zr", 0.645, 0.1667, 0.9312], ["O", 0.8725, 0.1674, 0.6742], ["Ta", 0.0062, 0.1575, 0.7027], ["O", 0.6727, 0.8136, 0.6734], ["O", 0.3199, 0.1811, 0.9607], ["O", 0.6767, 0.8386, 0.9037], ["O", 0.2635, 0.4019, 0.7821], ["O", 0.8334, 0.1919, 0.9621], ["O", 0.2252, 0.0459, 0.8979], ["O", 0.0112, 0.9995, 0.6752], ["O", 0.6629, 0.7636, 0.7806], ["O", 0.5212, 0.6489, 0.726], ["Zr", 0.3613, 0.8306, 0.7108], ["O", 0.9907, 0.492, 0.674], ["O", 0.6758, 0.3469, 0.6746], ["O", 0.692, 0.2559, 0.7899], ["O", 0.2989, 0.823, 0.9089], ["O", 0.8657, 0.103, 0.7338], ["O", 0.5683, 0.0018, 0.8979], ["O", 0.9761, 0.6761, 0.7246], ["O", 0.5176, 0.994, 0.9609], ["Zr", 0.8667, 0.9291, 0.7692], ["O", 0.1169, 0.1342, 0.8476], ["O", 0.1551, 0.8216, 0.9633], ["O", 0.1673, 0.3247, 0.6729], ["O", 0.956, 0.4231, 0.7429], ["O", 0.1918, 0.8904, 0.8456], ["O", 0.836, 0.6768, 0.9639], ["O", 0.829, 0.6656, 0.6734], ["O", 0.1349, 0.3153, 0.9621], ["Ta", 0.1237, 0.7031, 0.9284], ["O", 0.3586, 0.1833, 0.6767], ["O", 0.091, 0.0543, 0.7298], ["Zr", 0.3887, 0.0278, 0.8792], ["Zr", 0.3115, 0.4896, 0.7042], ["O", 0.0305, 0.1248, 0.7878], ["O", 0.3935, 0.3842, 0.7317], ["O", 0.1704, 0.4156, 0.8432], ["Ta", 0.0613, 0.8611, 0.7104], ["Ta", 0.6832, 0.6806, 0.7022], ["O", 0.5154, 0.4072, 0.795], ["O", 0.3347, 0.3425, 0.9071]]}, "definitions": "The barrier for holes is the channel's valence edge less the insulator's, and that for electrons is the insulator's conduction edge less the channel's. By our own rule, the glass's valence edge passes over one filled level for every 20 anions, which in oxides usually puts it 0.2 to 0.7 eV under the highest, and with nitrogen can put it further. Its conduction edge passes over up to as many empty levels that are spread over fewer than ten atoms.", "run_times": ["r²SCAN and HSE06 on the channel's crystal (8 atoms): 8 s on 16 vCPUs (Intel Xeon).", "melt, quench and vibrations of the glass with PET-MAD, 6 runs (104 atoms): 2,234 to 3,612 s each on 4 vCPUs (AMD EPYC).", "r²SCAN relaxation of the glass in the DFT code, 6 runs (104 atoms): 154 to 640 s each on 16 vCPUs (AMD EPYC, Intel Xeon).", "levels of the glass in the DFT code, once with HSE06 and twice with dielectric-dependent PBE0, 6 runs (104 atoms): 223 to 588 s each on 16 vCPUs (AMD EPYC, Intel Xeon).", "melt and quench of the insulator on the channel with PET-MAD, 10 runs (265 atoms): 1,071 to 1,588 s each on 16 vCPUs (AMD EPYC, Intel Xeon).", "r²SCAN relaxation of the stack in the DFT code, 10 runs (361 atoms): 168 to 583 s each on 16 vCPUs (Intel Xeon)."]}